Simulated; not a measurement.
{"step": "Ti(C6H6)2* → Ti(C6H6)* + C6H6*", "abbreviations": {"C6H6": "benzene, C6H6"}, "face": "TiSi(210)", "about": "Part of a network of reactions for the thermal atomic layer deposition of TiSi on itself. The slab was cut from the crystal at rev-vdW-DF2's lattice (a = 6.520, b = 3.632, c = 4.994 Å), and is 8.2 Å thick, with its lowest 56% of atoms held and Si outermost. In rev-vdW-DF2 it had the lowest surface energy of 38 endings of 9 low-index faces that aren't polar, each in its smallest cell, at chemical potentials midway between those of the film's equilibria with its two neighbouring solids. In rev-vdW-DF2's tests of this slab with Cl, CO and an adatom, a finer k-mesh than the energies' moved an energy of adsorption by up to 0.005 eV (0.3%), a wider cell (where the site was the same) by 0.006 eV (0.4%), and more held layers by 0.03 eV (1.6%), where the percentages are of those energies' mean size.", "method": "Plane-wave PAW DFT in our DFT code. rev-vdW-DF2 made the structures and vibrations, from starts that learned potentials proposed, and r²SCAN+rVV10, optB88-vdW and RPBE are single points on those structures. optB88-vdW is close kin to rev-vdW-DF2, so their agreement shows little, and RPBE has no dispersion, so it binds large fragments too weakly. A star marks what is adsorbed. Each fragment is alone in its cell on a clean face, where a film that grows is crowded and rough. Energies are electronic, with no zero-point energy unless they say so. The slab is Ti64Si64, with its lowest 72 atoms held, in a cell of 1.95 nm² by 27.5 Å, with a dipole correction. Its k-mesh is 2×2 shifted for structures and 2×2 shifted for energies, which are extrapolated from a Gaussian smearing of 0.2 eV. Each energy had a search for lower electronic states. rev-vdW-DF2's also tested for a magnet, and the other methods have spin only where it found one. Wavenumbers are with the slab held still, so by the reduced mass the stretch of a bond to one of its atoms is too low, by up to about half where that atom is much the lighter. Reactants and products are each at their lowest found, and apart, from runs that aren't among those timed here. For a metal complex that any cycle doses, a whole silane, H2, O2, O3 and N2O, that is only among the forms in which it lands from the gas. Free molecules and solids were relaxed in rev-vdW-DF2 too, in cells and meshes of their own, and each method has one cutoff for them and the slab. Atoms count as bonded within 1.22 times the sum of their covalent radii plus 0.1 Å, and hollows of different stacking aren't told apart.", "search": "The learned potential PET-MAD began 32 scans, and refined the lowest, which it also tried at 24 other places. Another learned potential climbed from 32 copies of the lowest tops. DFT tried 1 of the lowest paths, and a lower one may exist. Moves between sites and conformers are taken to be faster than the step. One calculator jumped between all these structures, which is the likely cause of any warning on its trajectory's energy.", "known_errors": ["Against 15 barriers of small molecules on Ru, Rh, Ir and NiAl, derived from measurements (three are those of functionals that match molecular beams, one of them RPBE), the mean absolute error was 0.41 eV (46% of the mean size) in rev-vdW-DF2, 0.50 (55%) in r²SCAN+rVV10, 0.35 (39%) in optB88-vdW and 0.16 (18%) in RPBE. On average rev-vdW-DF2 put the 7 from the gas 0.56 eV (77%) too low, the 5 splittings on the surface 0.29 eV (31%) too low and the 3 recombinations 0.28 eV (22%) too high. In rev-vdW-DF2, 29 differences between them of over 0.2 eV (0.87 on average) were 58% off, and 86% had the right sign. So rev-vdW-DF2 missed our pass mark (0.2 eV and 25%, with differences under 50% off and 85% right in sign). RPBE met it. Trends between faces are barely tested. No measured case had a halogen, a precursor or a large ligand, or was on Mo or a silicide.", "In all 26 whole reactions that were checked against tabulated enthalpies (of metal halides, carbonyls and RuO₄), all four methods put the way from the gaseous precursor to the film too far uphill, by a mean 1.6 to 1.9 eV a molecule (47% to 57% of the mean size). Their spread doesn't show this error, and how it's shared among the steps is unknown.", "A random 162 steps were searched again on PET-MAD alone, about three times as hard and from another seed. In rev-vdW-DF2 its top was over 0.1 eV lower (about 14% of a typical barrier) in 24, and that much higher in 11. Only 10 of the lower ones were converged saddles that lead to the products, and those were at most 0.5 eV lower.", "As a test of the program alone, VASP made r²SCAN+rVV10 single points on the same structures for 1099 steps of smaller fragments without spin. Its barriers differed from our DFT code's by a mean 0.004 eV (0.6% of their mean size), and by at most 0.03."], "outcome": "The top is a saddle that was converged on DFT's forces, with a negative curvature along its mode. DFT relaxations from its two sides gave the structures before and after it. Those could stop at 0.05 eV/Å, so either may be a shelf and no true minimum. It's the highest point of a path of several stages, not all of which DFT followed. The reactants are still whole on both sides of this saddle, so it only changes how they're bound. A further search went on from there towards the products, and its top lies 0.67 eV lower in rev-vdW-DF2, though that is no converged saddle.", "top_above_the_reactants_eV": {"rev-vdW-DF2": 0.58, "r²SCAN+rVV10": 0.6, "optB88-vdW": 0.55, "RPBE": 1.05, "range": "0.50 eV, 72% of their mean size (0.05 eV without RPBE)"}, "top_above_the_free_molecule_eV": {"rev-vdW-DF2": -0.45, "r²SCAN+rVV10": -0.49, "optB88-vdW": -0.56, "RPBE": 1.15, "range": "1.71 eV, 258% of their mean size (0.11 eV without RPBE)", "signs": "differ, but only by RPBE's"}, "reaction_energy_eV": {"rev-vdW-DF2": -0.76, "r²SCAN+rVV10": -0.77, "optB88-vdW": -0.79, "RPBE": -0.53, "range": "0.26 eV, 36% of their mean size (0.03 eV without RPBE)", "signs": "agree"}, "rates": {"about": "By transition-state theory, at kT/h over the highest in free energy of the top and the two sides, with no tunnelling, diffusion or count of equivalent paths. Where two fragments meet, a constant is per site, and is to be multiplied by both coverages. The adsorbate's atoms vibrate harmonically on a rigid slab, with imaginary modes and those under 50 cm⁻¹ raised to that, which understates the entropy of what is loosely bound.", "°C": [200, 300, 400], "forward": {"rev-vdW-DF2_zero_point_change_to_the_top_eV": -0.03, "rev-vdW-DF2_prefactor_over_the_top_at_300_°C_per_s": "9.9e+11", "log10_rate_constant_per_s": {"rev-vdW-DF2": [6.1, 7.2, 7.9], "r²SCAN+rVV10": [6.0, 7.0, 7.8], "optB88-vdW": [6.5, 7.5, 8.1], "RPBE": [1.1, 3.1, 4.4], "range": [5.4, 4.4, 3.7], "range_without_RPBE": [0.5, 0.5, 0.3]}}, "backward": {"rev-vdW-DF2_zero_point_change_to_the_top_eV": -0.07, "rev-vdW-DF2_prefactor_over_the_top_at_300_°C_per_s": "5.0e+11", "log10_rate_constant_per_s": {"rev-vdW-DF2": [-1.9, 0.5, 2.1], "r²SCAN+rVV10": [-2.1, 0.3, 2.0], "optB88-vdW": [-1.8, 0.6, 2.2], "RPBE": [-4.4, -1.6, 0.4], "range": [2.6, 2.2, 1.8], "range_without_RPBE": [0.3, 0.3, 0.2]}}, "from_the_gas": {"about": "Of an ideal gas that is trapped at every collision, and then either leaves or takes this step, on 15 sites a nm².", "collisions_per_site_and_s_at_10_Pa": [5700.0, 5100.0, 4700.0], "log10_chance_per_collision": {"rev-vdW-DF2": [-0.4, -1.0, -1.4], "r²SCAN+rVV10": [-0.2, -0.6, -1.0], "optB88-vdW": [0.0, -0.3, -0.6], "RPBE": [-17.2, -14.9, -13.3], "range": [17.2, 14.6, 12.7], "range_without_RPBE": [0.4, 0.7, 0.8]}}}, "in_rev-vdW-DF2": {"apart": {"Ti(C6H6)2*": "C to 1 Ti", "Ti(C6H6)*": "Ti to 2 Si and 3 Ti; C to 1 Ti", "C6H6*": "no bond to the slab"}, "along_the_path": {"before": {"eV_against_the_top_on_the_structures_mesh": -0.46, "parting_Ti1–C2_Å": 2.35, "bonded": "Ti to 1 Si; H to 1 Ti (×2); C to 1 Ti"}, "top": {"eV_against_the_top_on_the_structures_mesh": 0.0, "parting_Ti1–C2_Å": 2.35, "bonded": "Ti to 1 Si and 1 Ti; H to 1 Ti (×2); C to 1 Ti"}, "after": {"eV_against_the_top_on_the_structures_mesh": -0.24, "parting_Ti1–C2_Å": 2.31, "bonded": "Ti to 1 Si and 1 Ti; C to 1 Ti; H to 1 Ti"}}, "at_the_top": {"bonds_to_the_slab_Å": {"Ti1–Si(s)": [2.56], "Ti1–Ti(s)": [3.35], "H7–Ti(s)": [2.09], "C18–Ti(s)": [2.36], "H19–Ti(s)": [1.94]}, "own_bonds_Å": {"Ti1–C2": 2.35, "Ti1–C4": 2.49, "C2–C4": 1.41, "Ti1–C6": 2.54, "C4–C6": 1.4, "Ti1–C8": 2.44, "C6–C8": 1.42, "Ti1–C10": 2.42, "C8–C10": 1.42, "Ti1–C12": 2.42, "C2–C12": 1.43, "C10–C12": 1.4, "Ti1–C16": 2.44, "C14–C16": 1.38, "Ti1–C18": 2.18, "C16–C18": 1.44, "C18–H19": 1.15, "Ti1–C20": 2.33, "C18–C20": 1.47, "C20–C22": 1.41, "C14–C24": 1.43, "C22–C24": 1.39}, "bader_charge_e": 0.22, "bader_charges_e": {"Ti1": 1.34, "C2": -0.15, "C4": -0.09, "C6": -0.14, "C8": -0.14, "C10": -0.1, "C12": -0.1, "C14": -0.08, "C16": -0.12, "C18": -0.39, "C20": -0.19, "C22": -0.02, "C24": -0.05}, "work_function_eV": {"clean": 4.58, "with_it": 3.62}, "d_band_centre_of_the_bonded_atoms_when_clean_eV": 0.99, "largest_move_of_a_slab_atom_Å": 0.15, "wavenumbers_cm-1": "127i 38 47 62 69 102 113 118 136 178 199 221 239 256 311 335 371 415 436 559 578 582 586 612 642 711 730 763 794 806 833 871 875 901 906 923 927 946 962 975 976 987 993 1047 1058 1113 1131 1134 1140 1142 1239 1260 1302 1307 1356 1392 1413 1426 1431 1450 1461 1482 1537 2338 2809 3058 3060 3083 3084 3084 3096 3105 3105 3115 3136", "structure_Å": "Ti1 0.00 0.00 2.45; C2 1.50 0.91 4.01; H3 2.31 0.37 4.51; C4 1.78 1.69 2.86; H5 2.78 1.72 2.44; C6 0.75 2.42 2.27; H7 0.99 3.23 1.54; C8 -0.59 2.35 2.74; H9 -1.38 2.92 2.25; C10 -0.83 1.69 3.97; H11 -1.82 1.72 4.41; C12 0.23 1.04 4.63; H13 0.04 0.56 5.58; C14 0.59 -2.16 4.01; H15 1.57 -2.41 4.42; C16 0.34 -2.40 2.67; H17 1.08 -2.90 2.05; C18 -0.89 -1.95 2.06; H19 -1.35 -2.70 1.33; C20 -1.87 -1.29 2.94; H21 -2.85 -1.05 2.53; C22 -1.68 -1.36 4.34; H23 -2.49 -1.03 5.00; C24 -0.47 -1.75 4.88; H25 -0.31 -1.73 5.96; Ti(s) -1.04 -1.65 -0.27; Si(s) 0.65 0.21 -0.02; Ti(s) 1.44 2.70 -0.42"}}, "notes": ["Ti(C6H6)2* is taken as it lands from the gas, with no full bond from its Ti to the slab. A form with one may be much lower, and may be the one in which it lands on another face.", "Whatever has over nine atoms other than H is in a wider cell than the rest. Each energy is taken against its own cell's clean slab."], "run_times": ["a search for a fragment's poses with the learned potential PET-MAD (153 atoms): 1,393 s on 16 vCPUs (AMD EPYC).", "a search for a step's saddles with the learned potential PET-MAD, 2 runs (153 atoms): 3,125 to 4,659 s each on 16 vCPUs (AMD EPYC, Intel Xeon).", "rev-vdW-DF2 search for a saddle and its ends in our DFT code, with the learned potential PET-MAD choosing the steps, 3 runs (153 atoms): 323 to 5,501 s each on 16 vCPUs (AMD EPYC, Intel Xeon).", "rev-vdW-DF2 relaxation of a slab in our DFT code (128 atoms): 98 s on 16 vCPUs (AMD EPYC).", "rev-vdW-DF2 single point on a slab in our DFT code, with a search for lower electronic states, 3 runs (128 to 153 atoms): 168 to 626 s each on 16 vCPUs (AMD EPYC, Intel Xeon).", "r²SCAN+rVV10 single point on a slab in our DFT code, with a search for lower electronic states, 2 runs (128 to 153 atoms): 323 to 363 s each on 16 vCPUs (Intel Xeon).", "optB88-vdW single point on a slab in our DFT code, with a search for lower electronic states, 2 runs (128 to 153 atoms): 119 to 154 s each on 16 vCPUs (Intel Xeon).", "RPBE single point on a slab in our DFT code, with a search for lower electronic states, 2 runs (128 to 153 atoms): 49 to 79 s each on 16 vCPUs (AMD EPYC).", "searches for saddles and their ends with a learned potential, and not DFT (153 atoms): 36 s on one shared H100.", "rev-vdW-DF2 force constants of an adsorbate by finite differences in our DFT code, 5 runs (153 atoms): 1,260 to 3,544 s each on 16 vCPUs (AMD EPYC, Intel Xeon)."]}